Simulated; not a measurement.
{"material": "amorphous La₀.₉Hf₀.₁O₁.₅₅ on InAlAs₂", "family": "amorphous insulators on silicon, germanium and other cubic channels", "design": {"channel": "InAlAs2", "host": "La", "guest": "Hf", "share": 0.1, "nitrogen": 0}, "what": "one cell of amorphous La₀.₉Hf₀.₁O₁.₅₅", "formula": "Hf4La32O56", "method": "Quenched from the melt with the learned potential PET-MAD, which also gave the vibrations, and relaxed with its cell in r²SCAN (our DFT code). The gap with vibrations is from one snapshot, so its difference from the gap at rest is noisy. A gap is at Γ. It passes over one filled level for every 20 anions, and up to as many empty ones that are spread over fewer than ten atoms. The optical permittivity is from r²SCAN in VASP.", "check_against_measurements": {"summary": "This method failed its check, against internal photoemission from one group on 12 channels and photoemission from seven groups on silicon. Between channels, a change in the insulator's conduction edge over the channel's valence edge was 0.68 eV off (root mean square), where 0.5 was allowed and predicting no change gives 0.70. A change of insulator was 0.69 eV off for electrons, against 0.64, and 0.87 for holes, against 0.92. Without silica, both were about twice as far off as predicting no change. Against internal photoemission, the conduction edges of insulators other than silica lay 0.5 eV too low on silicon, on average, and 0.5 eV too high on germanium. Barriers for holes were 0.7 eV too high on average, and Al₂O₃'s and HfO₂'s on silicon 0.9 to 2.3 eV too high. Nine of the alloy channels weren't compared, SiGe among them. The channel's gap, which the barrier for electrons subtracts, is unchecked, as are the density, the permittivity and the bonds.", "properties": {}}, "caveats": ["By our own rule, a cell is partly crystallised if its cations' strongest Bragg peak is over half a perfect crystal's. Glassy ones have 0.15 to 0.4 of it, and some lie between.", "The hybrid's gaps of these glasses can miss those of real films by about 2 eV either way. Silica's is 9.9 eV against a measured 8.9 (Afanas'ev and Stesmans, 2000)."], "quench_ps": 13.8, "partly_crystallised": true, "density_g_cm3": 6.538, "optical_permittivity_zz": 4.244, "gap_ev": {"r2scan": 3.936, "hse06": 4.947, "dielectric_dependent_pbe0": 5.558, "dielectric_dependent_pbe0_with_vibrations": 5.262}, "cations": {"Hf": {"anions_around": 6.0, "median_bond_angstrom": 2.103}, "La": {"anions_around": 6.562, "median_bond_angstrom": 2.461}}, "largest_force_left_ev_angstrom": 0.063, "structure_from_learned_potential": {"lattice_angstrom": [[11.575, 0.0, 0.0], [0.0, 11.575, 0.0], [0.0, 0.0, 11.575]], "sites_fractional": [["La", 0.1824, 0.2459, 0.8605], ["La", 0.5778, 0.9188, 0.9773], ["La", 0.4825, 0.3011, 0.8353], ["La", 0.8481, 0.2156, 0.7503], ["O", 0.3137, 0.9043, 0.6474], ["La", 0.0038, 0.0186, 0.0161], ["La", 0.4516, 0.0293, 0.7239], ["La", 0.176, 0.7673, 0.5507], ["O", 0.7878, 0.5844, 0.1177], ["Hf", 0.6817, 0.4794, 0.7487], ["O", 0.5342, 0.4915, 0.8622], ["O", 0.8563, 0.7399, 0.3525], ["La", 0.7086, 0.1916, 0.0352], ["La", 0.0922, 0.4819, 0.6905], ["O", 0.3823, 0.17, 0.2497], ["O", 0.3786, 0.5858, 0.0742], ["O", 0.2111, 0.6471, 0.8084], ["La", 0.3499, 0.754, 0.206], ["O", 0.8629, 0.1184, 0.9212], ["O", 0.7293, 0.9775, 0.3886], ["La", 0.046, 0.2908, 0.1568], ["O", 0.3433, 0.1874, 0.72], ["Hf", 0.666, 0.3117, 0.531], ["O", 0.5541, 0.7576, 0.3973], ["O", 0.5157, 0.7427, 0.8571], ["La", 0.5805, 0.1319, 0.3212], ["La", 0.8743, 0.4748, 0.9609], ["O", 0.5561, 0.1237, 0.9088], ["La", 0.1084, 0.0458, 0.6399], ["La", 0.9899, 0.265, 0.4662], ["O", 0.141, 0.3935, 0.5142], ["Hf", 0.4489, 0.8387, 0.5078], ["O", 0.7228, 0.3454, 0.8677], ["La", 0.2209, 0.8542, 0.8542], ["O", 0.5179, 0.298, 0.4396], ["O", 0.6663, 0.1623, 0.6365], ["La", 0.5807, 0.6018, 0.0331], ["La", 0.1462, 0.5184, 0.3536], ["O", 0.791, 0.3825, 0.6423], ["La", 0.266, 0.03, 0.3592], ["O", 0.0385, 0.267, 0.705], ["O", 0.4575, 0.0084, 0.4596], ["O", 0.3851, 0.9607, 0.905], ["O", 0.9755, 0.4077, 0.3212], ["O", 0.1023, 0.929, 0.4578], ["O", 0.551, 0.4005, 0.6514], ["O", 0.852, 0.3266, 0.1014], ["O", 0.1979, 0.4168, 0.1804], ["O", 0.0284, 0.1438, 0.3038], ["O", 0.0538, 0.8398, 0.9701], ["La", 0.6917, 0.8264, 0.2631], ["La", 0.9617, 0.7188, 0.1537], ["O", 0.0678, 0.3872, 0.9503], ["La", 0.7417, 0.9786, 0.5817], ["O", 0.6397, 0.6162, 0.642], ["O", 0.1539, 0.1518, 0.0524], ["O", 0.8063, 0.7904, 0.6463], ["O", 1.0, 0.6202, 0.9859], ["O", 0.2906, 0.4174, 0.732], ["O", 0.7294, 0.6161, 0.8583], ["O", 0.5464, 0.7803, 0.1222], ["La", 0.8435, 0.6273, 0.5278], ["O", 0.3431, 0.4674, 0.3831], ["O", 0.1545, 0.6673, 0.1951], ["O", 0.9023, 0.9119, 0.1699], ["O", 0.7063, 0.4793, 0.4487], ["O", 0.0498, 0.6143, 0.5246], ["O", 0.1991, 0.1611, 0.4993], ["O", 0.2916, 0.9355, 0.1688], ["O", 0.917, 0.0824, 0.5727], ["O", 0.3859, 0.6778, 0.5676], ["La", 0.3488, 0.0991, 0.0633], ["La", 0.9326, 0.7501, 0.8209], ["O", 0.5707, 0.8705, 0.6435], ["O", 0.0741, 0.8445, 0.706], ["O", 0.3122, 0.8247, 0.3959], ["La", 0.409, 0.3832, 0.2024], ["O", 0.7612, 0.2456, 0.402], ["La", 0.3256, 0.311, 0.5457], ["La", 0.9387, 0.9758, 0.3557], ["La", 0.1903, 0.5447, 0.0158], ["Hf", 0.6565, 0.7519, 0.7548], ["O", 0.6063, 0.2869, 0.1795], ["O", 0.559, 0.5215, 0.2419], ["O", 0.1338, 0.0459, 0.8405], ["O", 0.6326, 0.0221, 0.1479], ["La", 0.5196, 0.5534, 0.4439], ["O", 0.3552, 0.2949, 0.9875], ["O", 0.7383, 0.8618, 0.8648], ["La", 0.3954, 0.5937, 0.7504], ["La", 0.7491, 0.4228, 0.2574], ["O", 0.9198, 0.5665, 0.7367]]}, "structure_after_r2scan": {"lattice_angstrom": [[10.623, 0.133, -0.121], [0.133, 12.399, 0.283], [-0.121, 0.283, 11.686]], "sites_fractional": [["La", 0.1933, 0.2591, 0.8805], ["La", 0.6825, 0.926, 0.9713], ["La", 0.4977, 0.3185, 0.8485], ["La", 0.8341, 0.1886, 0.758], ["O", 0.3511, 0.9255, 0.6388], ["La", 0.0566, 0.9945, 0.0154], ["La", 0.498, 0.0508, 0.736], ["La", 0.1366, 0.7662, 0.5695], ["O", 0.7675, 0.5514, 0.1098], ["Hf", 0.7057, 0.471, 0.7325], ["O", 0.5761, 0.5063, 0.8615], ["O", 0.7763, 0.7129, 0.3265], ["La", 0.7228, 0.1884, 0.047], ["La", 0.0683, 0.4697, 0.6952], ["O", 0.3826, 0.1663, 0.239], ["O", 0.3502, 0.6924, 0.0457], ["O", 0.1757, 0.6429, 0.7629], ["La", 0.2744, 0.7862, 0.2107], ["O", 0.8566, 0.0716, 0.9367], ["O", 0.7639, 0.9918, 0.3797], ["La", 0.0696, 0.2846, 0.1692], ["O", 0.3594, 0.1979, 0.7382], ["Hf", 0.6561, 0.3167, 0.5305], ["O", 0.4571, 0.7639, 0.3385], ["O", 0.4819, 0.729, 0.8103], ["La", 0.601, 0.1334, 0.334], ["La", 0.8721, 0.4594, 0.9691], ["O", 0.5782, 0.1425, 0.9017], ["La", 0.1522, 0.0522, 0.6806], ["La", 0.9868, 0.2434, 0.4767], ["O", 0.1224, 0.3837, 0.5314], ["Hf", 0.4231, 0.8476, 0.5011], ["O", 0.7355, 0.3358, 0.8614], ["La", 0.2974, 0.8359, 0.8693], ["O", 0.5005, 0.2771, 0.4359], ["O", 0.6513, 0.1706, 0.6329], ["La", 0.5691, 0.632, 0.031], ["La", 0.1273, 0.5105, 0.3679], ["O", 0.8075, 0.3618, 0.6351], ["La", 0.2641, 0.0599, 0.3534], ["O", 0.0429, 0.2438, 0.7398], ["O", 0.4729, 0.9815, 0.4023], ["O", 0.4647, 0.9428, 0.9311], ["O", 0.9745, 0.3881, 0.3225], ["O", 0.9498, 0.8386, 0.4769], ["O", 0.5439, 0.4026, 0.649], ["O", 0.8663, 0.3137, 0.1067], ["O", 0.2051, 0.4329, 0.1891], ["O", 0.0437, 0.1326, 0.3125], ["O", 0.1095, 0.8179, 0.9727], ["La", 0.6355, 0.8615, 0.2815], ["La", 0.8875, 0.7078, 0.1475], ["O", 0.0841, 0.4047, 0.9593], ["La", 0.8015, 0.9443, 0.5798], ["O", 0.642, 0.6136, 0.6533], ["O", 0.1471, 0.1616, 0.0488], ["O", 0.8331, 0.765, 0.6704], ["O", 0.986, 0.6165, 0.9972], ["O", 0.2852, 0.4179, 0.7481], ["O", 0.7443, 0.7442, 0.8936], ["O", 0.6513, 0.7838, 0.1084], ["La", 0.8193, 0.6567, 0.51], ["O", 0.3389, 0.4658, 0.4085], ["O", 0.1102, 0.6633, 0.2207], ["O", 0.9004, 0.9005, 0.1467], ["O", 0.6839, 0.4731, 0.4444], ["O", 0.0291, 0.6019, 0.5341], ["O", 0.2075, 0.1598, 0.5131], ["O", 0.2424, 0.963, 0.1623], ["O", 0.9383, 0.0841, 0.6062], ["O", 0.3598, 0.6924, 0.5498], ["La", 0.3893, 0.0862, 0.0542], ["La", 0.9748, 0.7337, 0.8307], ["O", 0.6036, 0.8231, 0.5574], ["O", 0.0893, 0.8731, 0.7205], ["O", 0.2311, 0.8723, 0.4137], ["La", 0.4131, 0.3575, 0.2198], ["O", 0.7652, 0.2523, 0.4116], ["La", 0.3277, 0.3131, 0.5651], ["La", 0.9633, 0.9546, 0.3217], ["La", 0.185, 0.5631, 0.0379], ["Hf", 0.6531, 0.7611, 0.7394], ["O", 0.621, 0.279, 0.192], ["O", 0.5259, 0.5182, 0.2165], ["O", 0.2178, 0.0317, 0.8733], ["O", 0.6109, 0.0346, 0.1439], ["La", 0.5014, 0.5792, 0.4045], ["O", 0.3847, 0.2898, 0.0109], ["O", 0.6734, 0.9271, 0.7569], ["La", 0.3996, 0.5822, 0.7182], ["La", 0.7536, 0.4134, 0.2617], ["O", 0.8726, 0.5378, 0.7724]]}, "run_times": ["r²SCAN and HSE06 on the channel's crystal in our DFT code (8 atoms): 322 s on 16 vCPUs (Intel Xeon).", "melt, quench and vibrations of the glass with PET-MAD, 6 runs (92 atoms): 702 to 2,034 s each on 4 vCPUs (AMD EPYC, Intel Xeon).", "r²SCAN relaxation of the glass in our DFT code, 6 runs (92 atoms): 170 to 773 s each on 16 vCPUs (AMD EPYC, Intel Xeon).", "levels of the glass in our DFT code, once with HSE06 and twice with dielectric-dependent PBE0, 6 runs (92 atoms): 469 to 843 s each on 16 vCPUs (AMD EPYC, Intel Xeon).", "melt and quench of the insulator on the channel with PET-MAD, 10 runs (225 atoms): 493 to 1,191 s each on 16 vCPUs (AMD EPYC, Intel Xeon).", "r²SCAN relaxation of the stack in our DFT code, 10 runs (225 atoms): 322 to 785 s each on 16 vCPUs (AMD EPYC, Intel Xeon)."]}